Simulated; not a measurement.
{"formula": "K3HgO", "space_group": "P2_1/m", "property": "relaxed structure and formation energy", "method": {"name": "r²SCAN+rVV10", "program": "dft"}, "notes": ["A learned potential took the relaxation's first steps, and DFT finished it. No distortion of lower symmetry was looked for, except any that an order of spins or orbitals brings, so the crystal may be unstable against one.", "The values with spin–orbit coupling rest on a further run, with no atom moved. All the others leave it out.", "The hull is built from a list of measured and predicted phases of these elements, in the same method. Most of those were relaxed by a learned potential and then loosely by DFT, which in a few left the potential's cell as it was.", "The states at the Fermi level are averaged over about 0.1 eV.", "A label such as K1 counts that element's sites, in the structure's order.", "The formation energy is relative to bcc K, solid Hg and O₂ molecules.", "Our list of phases has no other structure of this formula, so none was compared."], "caution": "Some of these results are doubtful; see the notes after them.", "structure": {"cell": {"a": 6.745, "b": 4.192, "c": 10.161, "beta": 101.64}, "sites": [["K", "2e", 0.0367, 0.25, 0.1174], ["K", "2e", 0.5413, 0.25, 0.1209], ["K", "2e", 0.6568, 0.25, 0.6559], ["Hg", "2e", 0.1349, 0.25, 0.5668], ["O", "2e", 0.7215, 0.25, 0.9094]], "relaxed_in": "r²SCAN+rVV10", "before_relaxation": {"source": "a calculated one from the Alexandria database", "space_group": "P2_1", "cell": {"a": 6.936, "b": 4.387, "c": 10.403, "beta": 101.31}, "sites": [["K", "2a", 0.0357, 0, 0.1179], ["K", "2a", 0.16, 0.9971, 0.6575], ["K", "2a", 0.4604, 0.5003, 0.8849], ["Hg", "2a", 0.3657, 0.4886, 0.4328], ["O", "2a", 0.2227, 0.0035, 0.9108]]}}, "values": {"formation_energy_eV_per_atom": -0.782, "energy_above_hull_meV_per_atom": 43, "cohesive_energy_eV_per_atom": 2.05, "band_gap_eV": 0.0, "states_at_fermi_level_per_eV_per_atom": 0.14, "unenhanced_sommerfeld_coefficient_mJ_per_K2_per_mol_of_atoms": 0.33, "density_g_per_cm3": 3.94, "volume_Å3_per_atom": 28.14, "magnetic_order": "none", "formation_energy_with_spin_orbit_eV_per_atom": -0.788, "band_gap_with_spin_orbit_eV": 0.0, "states_at_fermi_level_with_spin_orbit_per_eV_per_atom": 0.14, "dimensions_of_bonding": 3, "is_polar": false, "nearest_neighbours_Å": {"K–O": 2.52, "Hg–Hg": 2.92}, "neighbours": {"K1": "3 O (1 at 2.68 and 2 at 2.70 Å) [KO₃, with angles of 102 and 109°]", "K2": "3 O (1 at 2.67 and 2 at 2.72 Å) [KO₃, with angles of 101 and 107°]", "K3": "1 O at 2.52 Å, 4 Hg (1 at 3.45, 1 at 3.52 and 2 at 3.57 Å) and 4 K (2 at 3.47 and 2 at 3.54 Å)", "Hg": "2 Hg at 2.92 Å (92° apart) and 4 K (1 at 3.45, 1 at 3.52 and 2 at 3.57 Å)", "O": "7 K at 2.52 to 2.72 Å"}, "shortest_distances_of_other_pairs_Å": {"K–K": 3.14}, "lowest_mixture_of_other_formulas": [{"formula": "K2O", "space_group": "Fm-3m", "share_of_atoms": 0.6, "formation_energy_eV_per_atom": -1.214, "structure_is_from": "the Materials Project"}, {"formula": "KHg", "space_group": "P-1", "share_of_atoms": 0.4, "formation_energy_eV_per_atom": -0.242, "structure_is_from": "the Materials Project"}], "energy_above_that_mixture_meV_per_atom": 43}, "notes_on_the_results": {"notes": ["The crystal's relaxation began in space group P2_1 with 10 atoms in the primitive cell, and ended within 0.03 Å of the higher symmetry of space group P2_1/m.", "The relaxed crystal is itself among the listed phases, one from Alexandria.", "No moments survive from a start with parallel spins.", "It has no gap, as the valence and conduction bands overlap, by at least 0.33 eV.", "With spin–orbit coupling it has no gap, as the valence and conduction bands overlap by at least 0.31 eV. Without it there is none, as they overlap by at least 0.33 eV. The two overlaps come from different k-points, so a change in them needn't all be the coupling's.", "Its bands, in r²SCAN+rVV10, touch or overlap only slightly, and that functional can close a real gap."], "on_the_method": {"known_error": "On compounds with a large volume per atom in our tests, it missed measured formation enthalpies by 0.06 eV per atom and volumes by 1.7% on average. Its competing phases and elements may have used any of our builds. Put on one zero, their energies agreed within 0.13 meV per atom in nine of ten, but about one magnetic run in fifty ended in another state."}}, "run_times": {"relaxation_and_ground_state": ["The learned potential PET-MAD, first guess at the structure, which DFT may not use (10 atoms): 14 s on 4 vCPUs (AMD EPYC).", "r²SCAN+rVV10 single point, 3 runs (10 atoms): from 14 s (36 k-points, spin-polarised) to 23 s (120 k-points, light settings) on 4 vCPUs, summing to 59 s.", "r²SCAN+rVV10 relaxation, 2 runs (10 atoms): 42 s (144 k-points, 7 steps) and 54 s (336 k-points, 2 steps) on 4 vCPUs.", "r²SCAN+rVV10 single point with band energies, 2 runs (10 atoms, 168 k-points): 64 s (bands at 21 k-points) and 65 s (bands at 243 k-points) on 4 vCPUs (Intel Xeon).", "r²SCAN+rVV10 single point with density of states (10 atoms, 72 k-points, 576-point k-mesh for the density of states): 45 s on 4 vCPUs (Intel Xeon Platinum 8488C).", "r²SCAN+rVV10+SOC single point with density of states (10 atoms, 72 k-points, 576-point k-mesh for the density of states): 31 s on 16 vCPUs (AMD EPYC).", "r²SCAN+rVV10+SOC single point with band energies (10 atoms, 72 k-points, bands at 13 k-points): 49 s on 4 vCPUs (AMD EPYC 9R45).", "Together these used 34 vCPU-minutes."]}}